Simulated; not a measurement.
{"material": "perovskite SrTiO₃ with 7 Zr for Ti in 8 formula units, with its cations in a quasi-random order, stress-free", "wanted": "its permittivity, soft modes and gap, as a capacitor's dielectric", "series": ["perovskite SrTiO₃ with n times 1 Zr for Ti, with its cations in a quasi-random order, stress-free: the share changes", "perovskite SrTiO₃ with 7 M for Ti in 8 formula units, with its cations in a quasi-random order, stress-free: M changes", "perovskite ATiO₃ with 7 Zr for Ti in 8 formula units, with its cations in a quasi-random order, stress-free: A changes"], "method": "Plane-wave PAW DFT in VASP 6.6.1 (a patched build, r10 and r13), at 0 K and without spin, in a neutral periodic cell, Sr₈TiZr₇O₂₄. It has a cutoff of 600 eV, mostly the GW potentials, a correction for Pulay stress, and 8 k-points, moved a quarter of a step off Γ. Its cations' order is the one in that cell whose pair correlations are nearest to a random alloy's. The learned potential PET-MAD searched for distortions from 34 shaken starts, and PBEsol relaxed its lowest minimum. Each functional relaxed the atoms and the lattice itself, and went on downhill wherever a vibration at Γ was unstable, alone or with a strain, whose stiffness was taken from the learned potential. So only distortions with this cell's period were tried. Force constants are by central differences: along all 117 directions in PBEsol, and along the soft and polar ones (22 in r²SCAN+rVV10 and 23 in the LDA) in the others, with PBEsol's between the rest. Optical permittivities and Born charges are by perturbation theory, which VASP doesn't have for meta-GGAs. So each permittivity that is labelled r²SCAN+rVV10 has that functional's structure and forces, but PBEsol's optical part and Born charges on that structure. For fields of 1 MV/cm, the atoms are relaxed at fixed strain under the field's forces on their zero-field Born charges, with the symmetry that the field leaves. Gaps are on a finer mesh through Γ. A hybrid's is for the r²SCAN+rVV10 structure, as PBEsol's gap there plus the hybrid's change from it on a coarse mesh. The dielectric-dependent hybrid is PBE0 with its share of exact exchange set to 1 over PBEsol's mean optical permittivity there. In PBEsol the force constants and the relaxations in a field have a real-space grid twice as fine as the structure's, since the force on Zr is sensitive to it.", "definitions": "Permittivities are relative and at fixed strain, for one domain with classical ions at 0 K, and have no part from moving walls, hopping defects or carriers. a, b and c are the conventional axes of the ideal perovskite structure, as this cell deforms them. Where it shears them, values along a, b and c are along the three perpendicular directions that lie nearest to them. A mean is a third of the trace. A numerical range is for every force constant being 0.1 eV/Å² stiffer or softer, and a permittivity is given as over a value where a direction that carries a dipole is too flat to resolve. The permittivity between two fields is the change in electric displacement over the change in field, each applied to the relaxed cell. An axis's soft mode is the lowest transverse vibration that gives at least a tenth of the ions' permittivity along it, or else the one that gives most. Where several give about a tenth, a slight change in the forces can change which that is. A negative frequency is an imaginary one. A polar distortion is one that allows a polarisation which the ions on their ideal sites wouldn't, and may be only a dopant's off-centring. Shifts are from the nearest ideal sites, less the anions' mean shift. Their polarisation has no part from the electrons, and includes that of the atoms that move around a dopant or vacancy, which isn't ferroelectricity. Space groups hold within 0.012 Å, and coordinations are Hoppe's effective ones. A cell's framework is the bonds of the cations on Ti's sites, up to 1.3 times each one's mean length. The cell counts as its phase while it keeps most of the ideal framework's bonds, gains few others, and keeps roughly its shape, so it may be tilted, distorted, or rebuilt around a dopant.", "known_errors": ["Against measurements, where the first method is judged by marks that were set beforehand. In these checks alone, a cell with any polar distortion counts as having a 1/ε of 0, since none of the measured crystals is ferroelectric.", "1/ε of zirconates, hafnates, scandates and like perovskites at room temperature, in r²SCAN+rVV10, PBEsol and the LDA: 22 values are off by a mean 10%, 13% and 11%, or with signs −2.5%, −8% and −2.3% (mark 20%). That passes.", "1/ε between undoped oxides or their axes, in r²SCAN+rVV10, PBEsol and the LDA: 20 changes are off by 23%, 24% and 26% of their mean size (mark 50%); the sign is right in 20, 20 and 20 of 20 (mark 80%). That passes. Scored again afterwards, with each polar cell's own permittivity: 20 changes are off by 24%, 26% and 26% of their mean size; the sign is right in 20, 19 and 20 of 20.", "1/ε with doping or alloying, in rutile, perovskites and MgO, where Al in rutile has only a sign, in r²SCAN+rVV10, PBEsol and the LDA: 7 changes are off by 132%, 122% and 136% of their mean size (mark 50%); the sign is right in 8, 5 and 7 of 10 (mark 80%). That misses. Scored again afterwards, with each polar cell's own permittivity: 7 changes are off by 62%, 72% and 63% of their mean size; the sign is right in 8, 6 and 7 of 10.", "The permittivity in a field has no check against measurements for such oxides.", "Undoped oxides' soft modes at room temperature, in r²SCAN+rVV10, PBEsol and the LDA: 11 values are off by a mean 17%, 27% and 15%, or with signs −14%, −27% and −9% (mark 15%). That misses.", "Undoped oxides' lattice constants at room temperature, in r²SCAN+rVV10, PBEsol and the LDA: 12 values are off by a mean 0.2%, 0.3% and 1.2%, or with signs −0.2%, −0.3% and −1.2% (mark 0.5%). That passes.", "Undoped oxides' optical permittivity, which for the first method is PBEsol's on its structure, in r²SCAN+rVV10, PBEsol and the LDA: 7 values are off by a mean 15%, 16% and 15%, or with signs 15%, 16% and 15% (mark 10%). That misses.", "Undoped oxides' gaps, mostly optical ones, in HSE06, the dielectric-dependent hybrid, r²SCAN+rVV10, PBEsol and the LDA: 18 values are off by a mean 8%, 6%, 29%, 42% and 40%, or with signs −2.6%, 3.0%, −29%, −42% and −40% (mark 10%); 11 changes are off by 38%, 20%, 38%, 48% and 43% of their mean size (mark 50%); the sign is right in 10, 11, 10, 9 and 10 of 11 (mark 80%). That passes.", "Undoped SrTiO₃ is slightly ferroelectric here in r²SCAN+rVV10 and PBEsol, but not in the LDA, so a change that undoes this can raise its permittivity. The real crystal isn't polar even when cold, because of its ions' quantum motion, which is left out here.", "A ferroelectric cell's permittivity is that of one frozen domain. So a dopant or strain that makes it more polar can lower it here, and yet raise it at room temperature, by bringing the Curie point nearer. No such permittivity has a check against measurements.", "A finer k-mesh moved a soft mode's force constant by up to 0.1 eV/Å² in rutile, anatase and SrTiO₃, which is about 3% of a permittivity of 100, and 30% of one of 1,000. Equivalent axes can differ by as much. Four cases were repeated whole on finer meshes, which moved their gaps by under 1%.", "In the first 63 repeats in Quantum ESPRESSO, with other potentials, PBEsol's 1/ε differed by a median 3%. Soft crystals differed more: KTaO₃'s permittivity was about 330 here and 2,500 there, and BaO's 109 and 75.", "A doped cell is one arrangement, and not an average over them. So the arrangement, and the cell's shape, can decide the sign of a change, and of a trend with the share.", "The learned potential slightly favours polar forms. Of the first 135 cells that were searched again from another seed, two ended lower, by 1 and 4 meV per formula unit. "], "static_permittivity_along_a_b_c": {"r²SCAN+rVV10": [68.1, 59.5, 62.5], "PBEsol": [88.4, 74.3, 80.5], "LDA": [57.1, 50.7, 57.8]}, "mean_static_permittivity": {"r²SCAN+rVV10": 63.4, "PBEsol": 81.1, "LDA": 55.2}, "principal_static_permittivities": {"r²SCAN+rVV10": [55.6, 58.2, 76.3], "PBEsol": [67.5, 73.7, 102], "LDA": [48.4, 51.1, 66.2]}, "optical_permittivity_along_a_b_c": {"PBEsol on the r²SCAN+rVV10 structure": [4.84, 4.86, 4.82], "PBEsol": [4.84, 4.86, 4.82], "LDA": [4.84, 4.86, 4.82]}, "along a (the most polarisable axis in PBEsol)": {"static_permittivity's_numerical_range": {"r²SCAN+rVV10": [63.9, 73.1], "PBEsol": [80.6, 98.7], "LDA": [54.1, 60.8]}, "permittivity_between_fields_of_±1_MV_per_cm": {"r²SCAN+rVV10": 60.1, "PBEsol": 68.7, "LDA": 53.5}, "polarisation_gained_in_each_field_uC_per_cm2": {"r²SCAN+rVV10": [5.24, 5.24], "PBEsol": [6.0, 6.0], "LDA": [4.65, 4.65]}, "energy_stored_in_each_field_J_per_cm3": {"r²SCAN+rVV10": [2.45, 2.45], "PBEsol": [2.69, 2.69], "LDA": [2.25, 2.25]}}, "soft_mode_along_a_b_c_per_cm": {"r²SCAN+rVV10": [86, 88, 88], "PBEsol": [63, 80, 75], "LDA": [91, 96, 91]}, "its_share_of_the_ions'_permittivity": {"r²SCAN+rVV10": [0.17, 0.14, 0.09], "PBEsol": [0.25, 0.31, 0.25], "LDA": [0.25, 0.17, 0.14]}, "the_cell's_lowest_and_highest_optical_vibration_per_cm": {"PBEsol": [63, 787]}, "gap_eV": {"r²SCAN+rVV10": 3.48, "PBEsol": 3.05, "LDA": 3.1, "HSE06": 4.64, "dielectric-dependent hybrid": 4.98}, "dielectric-dependent_hybrid's_share_of_exact_exchange": 0.207, "space_group": {"r²SCAN+rVV10": "P-1", "PBEsol": "P-1", "LDA": "P-1"}, "a_b_c_A": {"r²SCAN+rVV10": [4.076, 4.079, 4.072], "PBEsol": [4.067, 4.07, 4.06], "LDA": [4.032, 4.036, 4.025]}, "angles_deg": {"r²SCAN+rVV10": [90.0, 90.0, 90.2], "PBEsol": [90.0, 90.0, 90.4], "LDA": [90.0, 90.0, 90.4]}, "volume_per_formula_unit_A3": {"r²SCAN+rVV10": 67.71, "PBEsol": 67.2, "LDA": 65.51}, "mean_polar_shift_of_Ti_along_a_b_c_A": {"r²SCAN+rVV10": [0.0, 0.0, 0.0], "PBEsol": [0.0, 0.0, 0.0], "LDA": [0.0, 0.0, 0.0]}, "mean_angle_at_the_anions_that_join_octahedra_deg": {"r²SCAN+rVV10": 157.4, "PBEsol": 156.6, "LDA": 155.7}, "what_explains_them_in_r²SCAN+rVV10": {"by_element": {"Sr": {"mean_bond_A": 2.685, "shortest_bond_A": 2.492, "coordination": 8.2, "largest_shift_A": 0.2, "mean_PBEsol_born_charge_along_a_b_c_e": [2.51, 2.52, 2.47]}, "Zr": {"mean_bond_A": 2.091, "shortest_bond_A": 2.073, "coordination": 6.0, "largest_shift_A": 0.0, "mean_PBEsol_born_charge_along_a_b_c_e": [6.03, 6.03, 6.04]}, "Ti": {"mean_bond_A": 1.992, "shortest_bond_A": 1.989, "coordination": 6.0, "largest_shift_A": 0.0, "mean_PBEsol_born_charge_along_a_b_c_e": [6.32, 6.43, 6.41]}, "O": {"largest_shift_A": 0.5, "mean_PBEsol_born_charge_along_a_b_c_e": [-2.86, -2.87, -2.85]}}, "framework's_bonds": {"ideal": 48, "lost": 0, "new": 0}, "valence_edge": {"over_the_mean_potential_at_the_oxygen_cores_eV": 121.6, "elements'_shares": {"O": 0.96}}, "conduction_edge": {"over_the_mean_potential_at_the_oxygen_cores_eV": 125.08, "elements'_shares": {"Ti": 0.67, "Zr": 0.23, "O": 0.07}}}, "changes": {"from": "perovskite SrTiO₃, stress-free", "1000 over the mean static permittivity": {"r²SCAN+rVV10": 14.3, "PBEsol": 9.2, "LDA": 16.6, "methods_agree_on_the_sign": "yes"}, "the permittivity between fields of ±1 MV/cm along the most polarisable axis": {"r²SCAN+rVV10": -178.9, "PBEsol": -198.3, "LDA": -141.5, "methods_agree_on_the_sign": "yes"}, "the gap, in eV": {"r²SCAN+rVV10": 1.1, "PBEsol": 0.93, "LDA": 1.12, "HSE06": 1.15, "dielectric-dependent hybrid": 1.56, "methods_agree_on_the_sign": "yes"}}, "r²SCAN+rVV10_structure": {"cell_A": [[8.152, -0.017, 0.0], [-0.017, 8.159, -0.003], [0.0, -0.003, 8.144]], "fractional_positions": {"Sr": "0.9931 0.0141 0.9977; 0.0153 0.9818 0.5051; 0.9884 0.5162 0.9962; 0.0188 0.4972 0.5045; 0.4812 0.0028 0.9955; 0.5116 0.9838 0.5038; 0.4847 0.5182 0.9949; 0.5069 0.4859 0.5023", "Zr": "0.2500 0.2500 0.2500; 0.2500 0.2500 0.7500; 0.2500 0.7500 0.2500; 0.7500 0.2500 0.2500; 0.7500 0.2500 0.7500; 0.7500 0.7500 0.2500; 0.7500 0.7500 0.7500", "Ti": "0.2500 0.7500 0.7500", "O": "0.3005 0.2688 0.9993; 0.0005 0.2883 0.2046; 0.2092 0.9993 0.2217; 0.1995 0.2312 0.5007; 0.0006 0.2759 0.7955; 0.2253 0.9918 0.7758; 0.2287 0.7209 0.9915; 0.0006 0.7078 0.2799; 0.2908 0.5007 0.2783; 0.2713 0.7791 0.5085; 0.0085 0.7247 0.7225; 0.2747 0.5082 0.7242; 0.7176 0.1975 0.9995; 0.4995 0.2117 0.2954; 0.7904 0.9996 0.2939; 0.7824 0.3025 0.5005; 0.4994 0.2241 0.7045; 0.7772 0.9993 0.7052; 0.7868 0.7860 0.9993; 0.4994 0.7922 0.2201; 0.7096 0.5004 0.2061; 0.7132 0.7140 0.5007; 0.4915 0.7753 0.7775; 0.7228 0.5007 0.7948"}}, "run_times": ["a search with the learned potential PET-MAD, 3 runs (20 to 40 atoms): 70 to 157 s each on 16 vCPUs (AMD EPYC, Intel Xeon).", "PBEsol relaxation in VASP, 2 runs (40 atoms): 272 to 340 s each on 32 vCPUs (AMD EPYC).", "PBEsol forces on displaced atoms in VASP, 16 runs (40 atoms): 1,274 to 4,149 s each on 32 vCPUs (AMD EPYC, Intel Xeon).", "r²SCAN+rVV10 relaxation in VASP (40 atoms): 1,129 s on 32 vCPUs (AMD EPYC).", "PBEsol permittivity and Born charges by perturbation theory in VASP, 2 runs (40 atoms): 1,495 to 2,098 s each on 32 vCPUs (AMD EPYC).", "r²SCAN+rVV10 forces on displaced atoms in VASP, 7 runs (40 atoms): 674 to 1,720 s each on 32 vCPUs (AMD EPYC, Intel Xeon).", "LDA relaxation in VASP (40 atoms): 717 s on 32 vCPUs (Intel Xeon).", "LDA forces on displaced atoms in VASP, 4 runs (40 atoms): 300 to 1,639 s each on 32 vCPUs (AMD EPYC, Intel Xeon).", "r²SCAN+rVV10 relaxation under constant forces in VASP, 2 runs (40 atoms): 697 to 1,816 s each on 32 vCPUs (AMD EPYC).", "r²SCAN+rVV10 levels on a fine mesh in VASP (40 atoms): 694 s on 32 vCPUs (AMD EPYC).", "PBEsol relaxation under constant forces in VASP (40 atoms): 617 s on 32 vCPUs (Intel Xeon).", "PBEsol levels on a fine mesh in VASP, 2 runs (40 atoms): 613 to 819 s each on 32 vCPUs (AMD EPYC).", "LDA permittivity and Born charges by perturbation theory in VASP (40 atoms): 1,515 s on 32 vCPUs (AMD EPYC).", "LDA relaxation under constant forces in VASP (40 atoms): 240 s on 32 vCPUs (Intel Xeon).", "LDA levels on a fine mesh in VASP (40 atoms): 341 s on 32 vCPUs (Intel Xeon).", "HSE06 single point in VASP, 3 runs (20 to 40 atoms): 371 to 1,218 s each on 32 vCPUs (AMD EPYC).", "dielectric-dependent hybrid single point in VASP (40 atoms): 1,032 s on 32 vCPUs (AMD EPYC).", "PBEsol relaxation in VASP, 4 runs (20 atoms): 110 to 316 s each on 16 vCPUs (AMD EPYC).", "PBEsol forces on displaced atoms in VASP, 4 runs (20 atoms): 511 to 1,289 s each on 16 vCPUs (AMD EPYC, Intel Xeon).", "r²SCAN+rVV10 relaxation in VASP, 3 runs (20 atoms): 293 to 1,237 s each on 16 vCPUs (AMD EPYC).", "PBEsol permittivity and Born charges by perturbation theory in VASP, 2 runs (20 atoms): 721 to 1,308 s each on 16 vCPUs (AMD EPYC).", "r²SCAN+rVV10 forces on displaced atoms in VASP, 5 runs (20 atoms): 593 to 840 s each on 16 vCPUs (AMD EPYC, Intel Xeon).", "LDA relaxation in VASP, 2 runs (20 atoms): 265 to 856 s each on 16 vCPUs (AMD EPYC).", "LDA forces on displaced atoms in VASP, 4 runs (20 atoms): 135 to 689 s each on 16 vCPUs (AMD EPYC).", "PBEsol levels on a fine mesh in VASP, 2 runs (20 atoms): 176 to 223 s each on 16 vCPUs (AMD EPYC)."]}